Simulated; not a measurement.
{"formula": "Mn2GeC", "space_group": "P6_3/mmc", "property": "orbital make-up of the electronic states", "method": {"name": "r²SCAN, with Löwdin's projections of the states", "program": "our DFT code", "known_error": "In our tests on 61 crystals, our DFT code and VASP agreed within 0.05 eV on a centre and 1 point on a share nine times in ten, but another choice of orbitals often changes a share by 10 to 60% of itself, and typically moves a centre by 0.1 eV, or by 0.3 for an early metal's d and 0.7 for a metal's p."}, "notes": ["Our DFT code projects the states on free atoms' orbitals, made orthogonal by Löwdin's method, and our own script averages over energy, so counts and shares are approximate.", "A shell's centre is the mean energy of the middle 80% of its filled states, over all its element's atoms, and its marks are the means around their 10% and 90% points. Its count includes its share of the bonds, so a formally empty shell has one too.", "Energies are from the Fermi level, and states are counted down to −12 eV, or −17 for Ge 4s, Ge 4p and C 2p. A shell may have gaps between its marks, so its centre is a mean and needn't be a level. Weight in a distant band can pull a mark far out, and the centre too.", "Densities of states are of both spins, and are converged to about 5%, except beside narrow peaks and in dips. Those at the Fermi level are averaged over about 0.1 eV, so beside a steep edge they take in its tail.", "The rest of the states lies in shells that aren't named, such as most elements' outer s, or in no orbital, as between the atoms. Most metals' empty p shells aren't projected on, so their neighbours' counts and shares take in part of that weight.", "The remaining notes are on the crystal's structure and ground state.", "r²SCAN can give a metal moments that are too large, or that the real one lacks, and can choose the wrong order."], "structure": {"cell": {"a": 2.958, "c": 11.844}, "sites": [["Mn", "4f", "1/3", "2/3", 0.5872], ["Ge", "2c", "1/3", "2/3", 0.25], ["C", "2a", 0, 0, 0]], "relaxed_in": "r²SCAN", "starting_structure": "a calculated one, made by putting other elements into a structure from the Materials Project or the Crystallography Open Database and relaxing it with the learned potential PET-OMat"}, "values": {"filled_shells": {"Mn 3d": {"electrons_per_atom": 5.7, "centre_eV": -2.95, "lower_mark_eV": -5.7, "upper_mark_eV": -0.8}, "Ge 4s": {"electrons_per_atom": 1.5, "centre_eV": -9.37, "lower_mark_eV": -12.1, "upper_mark_eV": -4.7}, "Ge 4p": {"electrons_per_atom": 2.9, "centre_eV": -4.27, "lower_mark_eV": null, "upper_mark_eV": -1.3}, "C 2p": {"electrons_per_atom": 3.4, "centre_eV": -5.26, "lower_mark_eV": -7.0, "upper_mark_eV": -2.5}}, "states_at_the_fermi_level_per_eV_per_atom": 0.12, "mean_states_per_eV_per_atom_in_ranges_from_the_fermi_level": {"−1.5 to 0 eV": 0.53, "−0.3 to 0 eV": 0.14, "0 to 0.3 eV": 0.16, "0 to 1.5 eV": 0.65}, "shares_at_the_fermi_level_percent": {"Mn 3d": 72, "Ge 4p": 13, "C 2p": 7, "Ge 4s": 1, "the rest": 7}, "states_at_the_fermi_level_per_eV_per_atom_of_its_element": {"Mn 3d": 0.17, "Ge 4s": 0.005, "Ge 4p": 0.062, "C 2p": 0.032}}, "ground_state": {"method": "r²SCAN", "program": "our DFT code", "energy_above_hull_meV_per_atom": 69, "magnetic_order": "antiferromagnetic"}, "notes_on_the_results": {"notes": ["Part of Ge 4p lies far down, among the s bands, which pull its lower mark down to −9.3 eV, so that isn't given as a value.", "Within 1.5 eV of the Fermi level the density of states, per eV and atom and averaged over about 0.1 eV, is highest (1.53) at +1.00 eV. It stays above half of that from +0.73 to +1.23 eV. Within 1.5 eV of the Fermi level it is lowest (0.10) at −0.05 eV."]}, "run_times": {"this_property": ["Our DFT code, r²SCAN single point with density of states (8 atoms, 588 k-points, 3,750-point k-mesh for the density of states, spin-polarised): 34 s on 16 vCPUs (AMD EPYC)."]}}